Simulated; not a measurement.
{"material": "amorphous Si₈₂Al₁₀Ba₈ oxynitride with 69% N", "family": "silicate glasses and oxynitrides", "design": {"base": "Si", "second": "Ba", "second_percent": 8, "third": "Al", "third_percent": 10, "fourth": null, "fourth_percent": 0, "nitrogen": 69}, "nominal_atomic_percent": {"Al": 4.18, "Ba": 3.35, "N": 40.13, "O": 18.03, "Si": 34.3}, "method": "One cell of this glass, which learned potentials quenched from the melt and DFT then relaxed. One cell's values scatter about the glass's. Springs kept the hot anions from pairing. So fast a quench leaves more disorder than a real glass has, and the composition may really crystallise or unmix. VASP then calculated the cells in r²SCAN+rVV10 at one k-point, without spin. A cell counts as relaxed if no force is over 0.15 eV/Å. A learned potential proposes how the ions follow a strain or a field, and directions in which it slides are pinned. That can leave one cell's modulus a fifth too high. The moduli are Voigt's averages, an upper bound. Neighbours are counted within 1.32 times the cation's usual distance to its three nearest anions, and their means are over the cations. The mean bond length averages each kind of bond's median. The formation energy is from the elements' crystals and molecules, whose runs had their own cutoff and k-meshes, with no correction. The electrons' responses are plain r²SCAN's. The spectrum is of independent electrons on a finer mesh, with the empty bands raised by HSE06's shift. Tauc's line is fitted where α is 30,000 to 200,000 per cm, and no gap is given where it ends well below the cells' lowest transitions. The index is at 633 nm, from ε∞ in a finite field, with that spectrum's dispersion.", "check_against_measurements": {"summary": "Against measurements on dense films and bulk glasses of oxides and oxynitrides, this method's mean error, and its root-mean-square error in a change, were: density 1% low and 5% (45 cases); Young's modulus 18% low and 21% (29 cases); index 1% high and 3% (34 cases); dielectric constant κ 3% low and 37% (76 cases); Tauc gap 13% low and 23% (31 cases, and 1 with no value). Over amorphous materials of all sorts, they were 1% high and 2% for 50 bond lengths, and 1% high and 13% for 53 coordination numbers. No formation energy or thermal conductivity was compared.", "properties": {"density": {"bar": "met", "least_change_taken_as_resolved": "12%"}, "Young's modulus": {"bar": "missed, with an error in a change of 21% (23% among films), against a bar of 11% and 64% for predicting no change", "least_change_taken_as_resolved": "26%"}, "refractive index": {"bar": "missed, with an error in a change of 4.1% among films, against a bar of 3.5% and 19% for predicting no change", "least_change_taken_as_resolved": "7%"}, "dielectric constant κ": {"bar": "missed, with an error in a change of 37% (45% among films), against a bar of 15% and 90% for predicting no change", "least_change_taken_as_resolved": "45%"}, "Tauc gap": {"bar": "missed, with an error in a change of 23%, against a bar of 9% and 39% for predicting no change", "least_change_taken_as_resolved": "26%"}, "mean bond length": {"bar": "missed, with an error in a change of 2.7% among films, against a bar of 2% and 22% for predicting no change", "least_change_taken_as_resolved": "4%"}, "mean coordination number": {"bar": "missed, with an error in a change of 13% (15% among films), against a bar of 10% and 69% for predicting no change", "least_change_taken_as_resolved": "17%"}}}, "atoms_in_the_cell": {"Al": 4, "Ba": 3, "N": 40, "O": 17, "Si": 34}, "density_g_per_cm3": 3.192, "youngs_modulus_gpa": 181.33, "mean_coordination": 4.366, "mean_bond_length_angstrom": 1.899, "formation_energy_ev_per_atom": -1.646, "static_dielectric_constant": 8.708, "refractive_index": 1.892, "tauc_gap_ev": 4.345, "bulk_modulus_gpa": 116.354, "shear_modulus_gpa": 73.102, "electronic_dielectric_constant": 3.49, "hse06_gap_between_levels_at_gamma_ev": 4.154, "failures": [], "structure_from_the_learned_potential": {"cubic_cell_side_angstrom": 10.639, "positions_angstrom": {"Al": [[2.413, 0.124, 10.635], [8.64, 9.666, 7.727], [2.232, 2.021, 4.895], [0.206, 4.607, 4.997]], "Ba": [[3.025, 4.424, 9.957], [2.545, 7.16, 4.186], [5.495, 6.362, 6.536]], "N": [[3.555, 0.339, 1.515], [9.268, 6.313, 2.073], [3.335, 0.558, 9.084], [9.117, 7.936, 7.976], [8.25, 5.752, 7.003], [0.657, 4.516, 3.098], [2.583, 0.694, 6.248], [1.006, 1.932, 8.054], [7.619, 8.006, 0.57], [3.357, 2.607, 3.55], [7.04, 3.309, 5.848], [7.581, 1.714, 3.235], [9.126, 5.966, 9.773], [5.132, 6.649, 0.44], [2.337, 8.345, 6.753], [5.119, 9.346, 10.34], [7.318, 9.494, 3.448], [0.681, 0.672, 10.505], [1.652, 3.597, 5.88], [8.945, 5.437, 4.725], [4.698, 8.323, 2.467], [10.576, 9.988, 8.054], [2.484, 8.905, 0.467], [10.286, 8.61, 10.623], [6.569, 6.81, 9.039], [2.974, 5.721, 7.342], [9.458, 10.471, 3.943], [3.578, 2.994, 7.661], [8.604, 0.153, 1.089], [0.469, 6.287, 6.014], [0.904, 1.59, 3.665], [0.927, 7.024, 8.783], [7.985, 10.007, 9.402], [4.073, 5.384, 2.735], [6.063, 1.239, 9.706], [7.721, 10.019, 6.221], [5.627, 4.069, 9.614], [9.851, 2.558, 1.666], [9.829, 3.51, 6.233], [6.572, 6.748, 3.285]], "O": [[5.772, 0.958, 5.169], [4.063, 4.56, 5.28], [0.482, 4.406, 8.536], [9.07, 7.992, 5.126], [1.077, 7.181, 2.04], [5.727, 3.331, 3.622], [1.233, 9.674, 4.722], [0.636, 5.284, 0.394], [5.485, 8.856, 5.143], [0.644, 9.777, 2.234], [1.977, 2.632, 1.371], [7.883, 4.256, 2.767], [9.218, 1.613, 9.675], [7.354, 2.529, 0.648], [5.394, 10.175, 7.56], [4.578, 2.721, 1.01], [7.259, 5.331, 0.678]], "Si": [[10.537, 8.397, 8.876], [4.006, 9.34, 1.18], [8.175, 0.193, 2.859], [8.681, 9.248, 0.138], [8.211, 6.592, 8.462], [5.789, 2.722, 10.545], [8.158, 2.856, 2.12], [9.966, 1.287, 0.581], [5.104, 6.538, 2.168], [0.132, 0.808, 8.892], [8.101, 5.776, 3.284], [1.917, 9.803, 6.208], [0.987, 8.6, 1.15], [2.77, 1.553, 7.77], [0.494, 3.336, 7.23], [6.035, 8.436, 3.574], [6.037, 10.252, 6.045], [3.438, 1.961, 1.973], [8.454, 9.432, 4.807], [3.107, 4.205, 6.619], [6.563, 2.336, 4.605], [4.289, 4.034, 3.722], [4.961, 10.631, 9.107], [0.762, 2.868, 2.515], [0.121, 5.658, 9.496], [1.709, 6.824, 7.212], [6.077, 7.94, 10.345], [0.449, 10.612, 3.624], [8.339, 4.25, 6.032], [0.247, 5.737, 1.951], [7.666, 0.881, 10.129], [8.419, 6.456, 0.626], [6.095, 5.505, 10.186], [9.421, 6.632, 5.957]]}}, "structure_relaxed_by_dft": {"cubic_cell_side_angstrom": 10.627, "positions_angstrom": {"Al": [[2.403, 0.125, 0.003], [8.639, 9.653, 7.718], [2.23, 2.021, 4.893], [0.203, 4.611, 5.003]], "Ba": [[3.023, 4.456, 9.982], [2.536, 7.145, 4.198], [5.494, 6.354, 6.519]], "N": [[3.546, 0.337, 1.522], [9.258, 6.31, 2.077], [3.324, 0.554, 9.079], [9.123, 7.915, 7.945], [8.237, 5.734, 6.999], [0.661, 4.516, 3.105], [2.594, 0.701, 6.24], [1.015, 1.932, 8.041], [7.605, 8.0, 0.575], [3.358, 2.602, 3.546], [7.03, 3.293, 5.855], [7.559, 1.71, 3.223], [9.117, 5.965, 9.764], [5.123, 6.63, 0.431], [2.355, 8.341, 6.758], [5.108, 9.335, 10.33], [7.299, 9.482, 3.441], [0.679, 0.68, 10.49], [1.653, 3.597, 5.875], [8.948, 5.431, 4.726], [4.689, 8.306, 2.459], [10.571, 9.975, 8.047], [2.476, 8.893, 0.461], [10.272, 8.598, 10.611], [6.567, 6.813, 9.025], [2.992, 5.72, 7.333], [9.442, 10.459, 3.941], [3.581, 2.996, 7.661], [8.592, 0.158, 1.086], [0.479, 6.287, 6.024], [0.901, 1.592, 3.662], [0.939, 7.011, 8.785], [7.977, 9.995, 9.388], [4.052, 5.371, 2.726], [6.052, 1.234, 9.688], [7.705, 9.993, 6.217], [5.621, 4.067, 9.575], [9.836, 2.564, 1.66], [9.817, 3.499, 6.235], [6.559, 6.735, 3.282]], "O": [[5.755, 0.952, 5.16], [4.063, 4.564, 5.274], [0.488, 4.401, 8.533], [9.062, 7.978, 5.113], [1.077, 7.179, 2.051], [5.731, 3.341, 3.621], [1.242, 9.661, 4.715], [0.628, 5.268, 0.405], [5.475, 8.839, 5.143], [0.629, 9.78, 2.223], [1.975, 2.636, 1.369], [7.876, 4.255, 2.764], [9.204, 1.62, 9.648], [7.34, 2.526, 0.637], [5.377, 10.155, 7.554], [4.564, 2.723, 0.987], [7.252, 5.315, 0.669]], "Si": [[10.539, 8.385, 8.865], [3.996, 9.327, 1.176], [8.159, 0.191, 2.854], [8.667, 9.237, 0.14], [8.203, 6.581, 8.448], [5.781, 2.723, 10.511], [8.139, 2.858, 2.111], [9.952, 1.291, 0.578], [5.089, 6.522, 2.158], [0.142, 0.812, 8.88], [8.096, 5.773, 3.288], [1.933, 9.798, 6.202], [0.981, 8.594, 1.146], [2.777, 1.554, 7.767], [0.498, 3.331, 7.224], [6.022, 8.422, 3.568], [6.024, 10.237, 6.042], [3.438, 1.962, 1.969], [8.44, 9.416, 4.799], [3.11, 4.201, 6.614], [6.556, 2.329, 4.6], [4.286, 4.026, 3.717], [4.947, 10.614, 9.1], [0.758, 2.87, 2.514], [0.118, 5.652, 9.492], [1.725, 6.821, 7.218], [6.068, 7.931, 10.335], [0.443, 10.602, 3.624], [8.33, 4.241, 6.027], [0.245, 5.734, 1.96], [7.657, 0.883, 10.1], [8.409, 6.45, 0.629], [6.09, 5.497, 10.163], [9.421, 6.632, 5.975]]}}, "run_times": ["melt and quench on the learned potential PET-MAD-S 1.6 (with VASP's single points, to correct its pressure), 6 runs (98 to 103 atoms): 3,050 to 6,677 s each on 4 vCPUs (AMD EPYC, Intel Xeon).", "r²SCAN+rVV10 relaxation in VASP, 6 runs (98 to 103 atoms): 226 to 861 s each on 16 vCPUs (AMD EPYC, Intel Xeon).", "r²SCAN response to a field in VASP, 4 runs (98 to 101 atoms): 747 to 1,292 s each on 16 vCPUs (AMD EPYC, Intel Xeon).", "r²SCAN+rVV10 force constants in VASP, 4 runs (98 to 101 atoms): 564 to 729 s each on 16 vCPUs (AMD EPYC).", "r²SCAN+rVV10 elastic constants in VASP, 6 runs (98 to 103 atoms): 491 to 1,199 s each on 16 vCPUs (AMD EPYC, Intel Xeon).", "HSE06 levels in VASP, 4 runs (98 to 101 atoms): 118 to 219 s each on 16 vCPUs (AMD EPYC).", "r²SCAN optical spectrum in VASP, 4 runs (98 to 101 atoms): 567 to 620 s each on 16 vCPUs (AMD EPYC)."]}